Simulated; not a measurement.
{"formula": "K2ThI4Br2", "space_group": "C2/m", "property": "relaxed structure and formation energy", "method": {"name": "r²SCAN+rVV10", "program": "our DFT code"}, "notes": ["The values with spin–orbit coupling rest on a further run, with no atom moved. All the others leave it out. In our tests on ThN and ThTe, the coupling raised the formation energy by 0.01 eV per atom in our DFT code, but by 0.06 and 0.03 in VASP.", "The hull is built from a list of measured and predicted phases of these elements, in the same method. Most of those were relaxed by a learned potential and then loosely by DFT, which in a few left the potential's cell as it was.", "In our tests the cohesive energies of Th to Cm missed by up to 1 eV per atom.", "The formation energy is relative to bcc K, fcc Th, solid I₂ and solid Br₂.", "Our list of phases has no other structure of this formula, so none was compared.", "Thorium has no stable isotope, so this crystal is radioactive.", "The gap of a halide in r²SCAN+rVV10 is typically 25 to 35% too narrow, by our tests.", "With spin–orbit coupling a gap in r²SCAN+rVV10 is usually too narrow, so it needn't be nearer the real one than the gap without."], "structure": {"cell": {"a": 13.592, "b": 8.331, "c": 8.24, "beta": 126.44}, "sites": [["K", "4i", 0.2444, 0, 0.7488], ["Th", "2a", 0, 0, 0], ["I", "8j", 0.0516, 0.2581, 0.3076], ["Br", "4i", 0.2484, 0, 0.1509]], "relaxed_in": "r²SCAN+rVV10", "before_relaxation": {"source": "a calculated one, made by putting other elements into a structure from the Materials Project or the Crystallography Open Database and relaxing it with the learned potential PET-OMat", "space_group": "C2/m", "cell": {"a": 14.434, "b": 8.661, "c": 8.43, "beta": 124.83}, "sites": [["K", "4i", 0.2435, 0, 0.7269], ["Th", "2a", 0, 0, 0], ["I", "8j", 0.0603, 0.251, 0.3056], ["Br", "4i", 0.2252, 0, 0.1064]]}}, "values": {"formation_energy_eV_per_atom": -1.677, "energy_above_hull_meV_per_atom": 28, "cohesive_energy_eV_per_atom": 3.56, "band_gap_eV": 3.56, "gap_is_direct": false, "least_direct_gap_eV": 3.57, "density_g_per_cm3": 4.33, "volume_Å3_per_atom": 41.7, "magnetic_order": "none", "formation_energy_with_spin_orbit_eV_per_atom": -1.668, "band_gap_with_spin_orbit_eV": 3.42, "least_direct_gap_with_spin_orbit_eV": 3.42, "dimensions_of_bonding": 3, "is_polar": false, "nearest_neighbours_Å": {"Th–Br": 2.82, "Th–I": 3.07, "K–Br": 3.28}, "neighbours": {"K": "1 Br at 3.28 Å and 4 I (2 at 3.66 and 2 at 3.67 Å) [4 more I at 4.34 to 4.46 Å]", "Th": "2 Br at 2.82 Å and 4 I at 3.07 Å [ThBr₂I₄ octahedron]", "I": "1 Th at 3.07 Å and 2 K at 3.66 and 3.67 Å", "Br": "1 Th at 2.82 Å and 1 K at 3.28 Å"}, "lowest_mixture_of_other_formulas": [{"formula": "K2ThI6", "space_group": "P2_1/c", "share_of_atoms": 0.667, "formation_energy_eV_per_atom": -1.558, "structure_is_from": "Alexandria"}, {"formula": "K2ThBr6", "space_group": "P2_1/c", "share_of_atoms": 0.333, "formation_energy_eV_per_atom": -1.998, "structure_is_from": "Alexandria"}], "energy_above_that_mixture_meV_per_atom": 28}, "notes_on_the_results": {"notes": ["DFT reaches this structure both by itself and after a learned potential has taken the relaxation's first steps. No distortion of lower symmetry was looked for, except any that an order of spins or orbitals brings, so the crystal may be unstable against one.", "No moments survive from a start with parallel spins.", "The band gap is indirect, from Γ to a point near k = (0.16, 0, 0.09). At their nearest, the two edges' k-points lie 0.16 Å⁻¹ apart. The least direct gap lies at a point near k = (0.06, 0, 0.06). Here k is in the reciprocal axes of the conventional cell."], "on_the_method": {"known_error": "On compounds with a large volume per atom in our tests, it missed measured formation enthalpies by 0.06 eV per atom and volumes by 1.7% on average. Its competing phases and elements may have used any of our builds. Put on one zero, their energies agreed within 0.13 meV per atom in nine of ten, but about one magnetic run in fifty ended in another state."}}, "run_times": {"relaxation_and_ground_state": ["The learned potential PET-MAD, first guess at the structure, which DFT may not use (9 atoms): 15 s on 4 vCPUs (Intel Xeon).", "Our DFT code, r²SCAN+rVV10 single point, 3 runs (9 atoms): from 7 s (16 k-points) to 13 s (24 k-points, spin-polarised) on 4 vCPUs (Intel Xeon), summing to 32 s.", "Our DFT code, r²SCAN+rVV10 relaxation, 2 runs (9 atoms): 9 s (24 k-points, 7 steps) and 9 s (5×5×5 k-mesh, 2 steps) on 16 vCPUs (Intel Xeon).", "Our DFT code, r²SCAN+rVV10 relaxation, 2 runs (9 atoms, 16 k-points): 9 s (2 steps) and 14 s (6 steps) on 4 vCPUs (Intel Xeon).", "Our DFT code, r²SCAN+rVV10 single point with band energies (9 atoms, 3×3×3 k-mesh, bands at 73 k-points): 9 s on 16 vCPUs (Intel Xeon).", "Our DFT code, r²SCAN+rVV10 single point with band energies, 2 runs (9 atoms, 3×3×3 k-mesh): 11 s (bands at 15 k-points) and 15 s (bands at 30 k-points) on 4 vCPUs (Intel Xeon).", "Our DFT code, r²SCAN+rVV10+SOC single point with band energies, 2 runs (9 atoms, 16 k-points): 13 s (bands at 13 k-points) and 16 s (with a search for the band edges over many further k-points) on 16 vCPUs (Intel Xeon).", "Together these used 21 vCPU-minutes."]}}